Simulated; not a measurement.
{"series": "Substitutes for Ga, and its vacancy, at the 30° Shockley partial (Ga core) in GaSb", "what_changes": "the defect", "about": "These values are gathered from the members' own records, and the series may have further members that aren't given here. A pair of members is compared in the methods that have both. The methods disagree on it if two put it in opposite orders, each by more than any stated margin, and it's otherwise too close to tell if one is within that margin. Signs are counted likewise. A percentage is null where the mean size is within the margin. Agreement between methods doesn't show that they're right.", "quantities": [{"quantity": "the binding energy at the best place found, with the Fermi level at mid-gap unless a note says otherwise, in eV (positive for attraction)", "methods_and_checks": ["Plane-wave PAW DFT, on periodic arrays of dislocations 1 to 4 nm apart. r²SCAN relaxed the structures, and the other methods are single points. This kind of calculation missed its small check against measurements. In Si, r²SCAN binds neutral O 44% and neutral B 90% more strongly than measured, and neutral Au 53% more weakly, though measurements average over sites. A weaker check of sites, mostly against images of nitride alloys, passed with 9 of 10: in eight cases in GaN, AlN and diamond (four from one experiment) r²SCAN puts the solute on the observed side of the core, as its size alone would, and in GaN it picks the dislocation that gathers more Al, but not the one that gathers more Mg. Binding energies in other hosts, and the charge levels, are unchecked."], "members": [{"member": "vacancy", "note": "Its charge is −1 at the core and −3 in the perfect crystal. Its record lists doubts.", "r²SCAN": 0.98, "HSE06": 1.1, "dielectric-dependent r²SCAN hybrid": 1.03}, {"member": "Be", "note": "Its charge is −1 at the core and −1 in the perfect crystal. Its record lists doubts.", "r²SCAN": -0.08, "HSE06": -0.08, "dielectric-dependent r²SCAN hybrid": -0.08}, {"member": "B", "note": "Its record lists doubts.", "r²SCAN": 0.34, "HSE06": 0.36, "dielectric-dependent r²SCAN hybrid": 0.35}, {"member": "C", "note": "Its charge is +1 at the core and +1 in the perfect crystal. The guest has left its site and is bonded to Ga, as when it changes places with a neighbour, both at the core and in the perfect crystal. Its record lists doubts.", "r²SCAN": 1.2, "HSE06": 1.29, "dielectric-dependent r²SCAN hybrid": 1.25}, {"member": "Mg", "note": "Its charge is −1 at the core and −1 in the perfect crystal. Its record lists doubts.", "r²SCAN": 0.22, "HSE06": 0.22, "dielectric-dependent r²SCAN hybrid": 0.22}, {"member": "Al", "note": "Its record lists doubts.", "r²SCAN": 0.04, "HSE06": 0.04, "dielectric-dependent r²SCAN hybrid": 0.04}, {"member": "Si", "note": "Its charge is +1 at the core and +1 in the perfect crystal. Its record lists doubts.", "r²SCAN": 0.52, "HSE06": 0.55, "dielectric-dependent r²SCAN hybrid": 0.54}, {"member": "P", "note": "Its charge is +2 at the core and +1 in the perfect crystal. The guest has left its site and is bonded to Ga, as when it changes places with a neighbour, both at the core and in the perfect crystal. Its record lists doubts.", "r²SCAN": 1.01, "HSE06": 1.13, "dielectric-dependent r²SCAN hybrid": 1.04}, {"member": "Ti", "note": "Its record lists doubts.", "r²SCAN": 0.4, "HSE06": 0.41, "dielectric-dependent r²SCAN hybrid": 0.41}, {"member": "Cr", "note": "Its charge is −1 at the core and −1 in the perfect crystal. Its record lists doubts.", "r²SCAN": 0.46, "HSE06": 0.5, "dielectric-dependent r²SCAN hybrid": 0.48}, {"member": "Mn", "note": "Its charge is −1 at the core and −1 in the perfect crystal. Its record lists doubts.", "r²SCAN": 0.17, "HSE06": 0.19, "dielectric-dependent r²SCAN hybrid": 0.18}, {"member": "Fe", "note": "Its charge is −1 at the core and −1 in the perfect crystal. Its record lists doubts.", "r²SCAN": 0.14, "HSE06": 0.15, "dielectric-dependent r²SCAN hybrid": 0.15}, {"member": "Ni", "note": "Its charge is −1 at the core and −1 in the perfect crystal. Its record lists doubts.", "r²SCAN": 0.11, "HSE06": 0.17, "dielectric-dependent r²SCAN hybrid": 0.12}, {"member": "Cu", "note": "Its charge is 0 at the core and −2 in the perfect crystal. Its record lists doubts.", "r²SCAN": 0.08, "HSE06": 0.26, "dielectric-dependent r²SCAN hybrid": 0.13}, {"member": "Zn", "note": "Its charge is −1 at the core and −1 in the perfect crystal. Its record lists doubts.", "r²SCAN": 0.0, "HSE06": 0.02, "dielectric-dependent r²SCAN hybrid": 0.0}, {"member": "Ge", "note": "Its charge is +1 at the core and +1 in the perfect crystal. Its record lists doubts.", "r²SCAN": 0.56, "HSE06": 0.59, "dielectric-dependent r²SCAN hybrid": 0.58}, {"member": "Cd", "note": "Its charge is −1 at the core and −1 in the perfect crystal. Its record lists doubts.", "r²SCAN": 0.18, "HSE06": 0.18, "dielectric-dependent r²SCAN hybrid": 0.18}, {"member": "In", "note": "Its record lists doubts.", "r²SCAN": 0.17, "HSE06": 0.16, "dielectric-dependent r²SCAN hybrid": 0.17}, {"member": "Sn", "note": "Its charge is +1 at the core and +1 in the perfect crystal. Its record lists doubts.", "r²SCAN": 0.49, "HSE06": 0.52, "dielectric-dependent r²SCAN hybrid": 0.51}, {"member": "Sb", "note": "Its charge is +2 at the core and +2 in the perfect crystal. Its record lists doubts.", "r²SCAN": 1.09, "HSE06": 1.15, "dielectric-dependent r²SCAN hybrid": 1.13}, {"member": "Au", "note": "Its charge is 0 at the core and −2 in the perfect crystal. Its record lists doubts.", "r²SCAN": 0.49, "HSE06": 0.49, "dielectric-dependent r²SCAN hybrid": 0.47}], "agreement": {"margin": 0.03, "all methods": {"on_each_member's_sign": {"agree": 20, "disagree": 0, "too_close_to_tell": 1}, "on_each_pair's_order": {"agree": 185, "disagree": 5, "too_close_to_tell": 20}}, "HSE06 against r²SCAN": {"on_each_member's_sign": {"agree": 20, "disagree": 0, "too_close_to_tell": 1}, "on_each_pair's_order": {"agree": 185, "disagree": 5, "too_close_to_tell": 20}, "mean_difference": 0.0395, "mean_absolute_difference_as_percent_of_the_mean_size": 9.7, "mean_absolute_difference_in_changes_between_members_as_percent_of_their_mean_size": 12.3}, "dielectric-dependent r²SCAN hybrid against r²SCAN": {"on_each_member's_sign": {"agree": 20, "disagree": 0, "too_close_to_tell": 1}, "on_each_pair's_order": {"agree": 195, "disagree": 0, "too_close_to_tell": 15}, "mean_difference": 0.0157, "mean_absolute_difference_as_percent_of_the_mean_size": 4.2, "mean_absolute_difference_in_changes_between_members_as_percent_of_their_mean_size": 5.1}}}]}